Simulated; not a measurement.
{"series": "recombinative desorption, as the site changes (reaction: Br* + H* → HBr(g); crystal: Si; face: (001)-2×1 with rebonded SB steps; cover of the other sites: H; site's atoms: Ge and Ge)", "what_changes": "the site", "about": "These values are gathered from the members' own records, and the series may have further members that aren't given here. A pair of members is compared in the methods that have both. The methods disagree on it if two put it in opposite orders, each by more than any stated margin, and it's otherwise too close to tell if one is within that margin. Signs are counted likewise. A percentage is null where the mean size is within the margin. Agreement between methods doesn't show that they're right.", "quantities": [{"quantity": "the largest rise on the whole way from the reactants to the products, any desorption included, in eV", "methods_and_checks": [{"for": ["at the two atoms of the upper terrace's last dimer (Ge–Br and Ge–H)"], "about": "Plane-wave PAW DFT on slabs in the DFT code, with no zero-point terms. A learned potential proposed the structures, r²SCAN+rVV10 converged them, and any other method is a single point on those. This sort of step missed our check against measurements. Against 6 measured barriers to the desorption of H₂ from Si, Ge and diamond, and of HCl and HBr from Ge, with zero-point terms added and the lowest of our mechanisms for each, r²SCAN+rVV10 was off by 0.33 eV on average (15% of their mean size), and too high in 4. On the same structures the error was 0.34 eV (15%) in HSE06-D3(BJ), 0.43 eV (19%) in rev-vdW-DF2, 0.49 eV (21%) in RPBE. Of 8 differences over 0.3 eV between those cases, r²SCAN+rVV10 had the right sign in 8, and was off by 0.63 eV (39%) on average. Most of the references rest on desorption peaks with an assumed prefactor, and are uncertain by about 15%. The largest misses, on diamond, are each for one mechanism. RPBE has no dispersion term, so can put a state that dispersion binds, as it does a large adsorbed molecule, far too high. The methods' agreement is therefore also counted without it. A value “on a cluster” is a hybrid's on the slab, corrected to the named method on a cluster that is cut from it, and so isn't independent of that hybrid's."}, {"for": ["at two neighbouring rebonded atoms at a step's foot (Ge–Br and Ge–H)"], "about": "Plane-wave PAW DFT on slabs in the DFT code, with no zero-point terms. A learned potential proposed the structures, r²SCAN+rVV10 converged them, and any other method is a single point on those. This sort of step missed our check against measurements. Against 6 measured barriers to the desorption of H₂ from Si, Ge and diamond, and of HCl and HBr from Ge, with zero-point terms added and the lowest of our mechanisms for each, r²SCAN+rVV10 was off by 0.33 eV on average (15% of their mean size), and too high in 4. On the same structures the error was 0.34 eV (15%) in HSE06-D3(BJ), 0.43 eV (19%) in rev-vdW-DF2, 0.49 eV (21%) in RPBE. Of 8 differences over 0.3 eV between those cases, r²SCAN+rVV10 had the right sign in 8, and was off by 0.63 eV (39%) on average. Most of the references rest on desorption peaks with an assumed prefactor, and are uncertain by about 15%. The largest misses, on diamond, are each for one mechanism. RPBE has no dispersion term, so can put a state that dispersion binds, as it does a large adsorbed molecule, far too high. The methods' agreement is therefore also counted without it."}], "members": [{"member": "at the two atoms of the upper terrace's last dimer (Ge–Br and Ge–H)", "note": "Its own record lists a doubt.", "r²SCAN+rVV10": 2.35, "CCSD(T) on a cluster": 2.29, "HSE06-D3(BJ)": 2.36, "rev-vdW-DF2": 2.02, "RPBE": 1.73, "ωB97M-V on a cluster": 2.43}, {"member": "at two neighbouring rebonded atoms at a step's foot (Ge–Br and Ge–H)", "note": "No saddle was found. Its own record lists a doubt.", "r²SCAN+rVV10": 2.56, "HSE06-D3(BJ)": 2.62, "rev-vdW-DF2": 2.4, "RPBE": 2.06}], "agreement": {"margin": 0.03, "all methods but CCSD(T) on a cluster and RPBE and ωB97M-V on a cluster": {"on_each_member's_sign": {"agree": 2, "disagree": 0}, "on_each_pair's_order": {"agree": 1, "disagree": 0}}, "all methods": {"on_each_member's_sign": {"agree": 2, "disagree": 0}, "on_each_pair's_order": {"agree": 1, "disagree": 0}}, "HSE06-D3(BJ) against r²SCAN+rVV10": {"on_each_member's_sign": {"agree": 2, "disagree": 0}, "on_each_pair's_order": {"agree": 1, "disagree": 0}, "mean_difference": 0.035, "mean_absolute_difference_as_percent_of_the_mean_size": 1.4, "mean_absolute_difference_in_changes_between_members_as_percent_of_their_mean_size": 23.8}, "rev-vdW-DF2 against r²SCAN+rVV10": {"on_each_member's_sign": {"agree": 2, "disagree": 0}, "on_each_pair's_order": {"agree": 1, "disagree": 0}, "mean_difference": -0.245, "mean_absolute_difference_as_percent_of_the_mean_size": 10.0, "mean_absolute_difference_in_changes_between_members_as_percent_of_their_mean_size": 81.0}, "RPBE against r²SCAN+rVV10": {"on_each_member's_sign": {"agree": 2, "disagree": 0}, "on_each_pair's_order": {"agree": 1, "disagree": 0}, "mean_difference": -0.56, "mean_absolute_difference_as_percent_of_the_mean_size": 22.8, "mean_absolute_difference_in_changes_between_members_as_percent_of_their_mean_size": 57.1}}}, {"quantity": "the reaction energy, in eV", "methods_and_checks": [{"for": ["at the two atoms of the upper terrace's last dimer (Ge–Br and Ge–H)"], "about": "Plane-wave PAW DFT on slabs in the DFT code, with no zero-point terms. A learned potential proposed the structures, r²SCAN+rVV10 converged them, and any other method is a single point on those. This sort of step missed our check against measurements. Against 6 measured barriers to the desorption of H₂ from Si, Ge and diamond, and of HCl and HBr from Ge, with zero-point terms added and the lowest of our mechanisms for each, r²SCAN+rVV10 was off by 0.33 eV on average (15% of their mean size), and too high in 4. On the same structures the error was 0.34 eV (15%) in HSE06-D3(BJ), 0.43 eV (19%) in rev-vdW-DF2, 0.49 eV (21%) in RPBE. Of 8 differences over 0.3 eV between those cases, r²SCAN+rVV10 had the right sign in 8, and was off by 0.63 eV (39%) on average. Most of the references rest on desorption peaks with an assumed prefactor, and are uncertain by about 15%. The largest misses, on diamond, are each for one mechanism. RPBE has no dispersion term, so can put a state that dispersion binds, as it does a large adsorbed molecule, far too high. The methods' agreement is therefore also counted without it. A value “on a cluster” is a hybrid's on the slab, corrected to the named method on a cluster that is cut from it, and so isn't independent of that hybrid's."}, {"for": ["at two neighbouring rebonded atoms at a step's foot (Ge–Br and Ge–H)"], "about": "Plane-wave PAW DFT on slabs in the DFT code, with no zero-point terms. A learned potential proposed the structures, r²SCAN+rVV10 converged them, and any other method is a single point on those. This sort of step missed our check against measurements. Against 6 measured barriers to the desorption of H₂ from Si, Ge and diamond, and of HCl and HBr from Ge, with zero-point terms added and the lowest of our mechanisms for each, r²SCAN+rVV10 was off by 0.33 eV on average (15% of their mean size), and too high in 4. On the same structures the error was 0.34 eV (15%) in HSE06-D3(BJ), 0.43 eV (19%) in rev-vdW-DF2, 0.49 eV (21%) in RPBE. Of 8 differences over 0.3 eV between those cases, r²SCAN+rVV10 had the right sign in 8, and was off by 0.63 eV (39%) on average. Most of the references rest on desorption peaks with an assumed prefactor, and are uncertain by about 15%. The largest misses, on diamond, are each for one mechanism. RPBE has no dispersion term, so can put a state that dispersion binds, as it does a large adsorbed molecule, far too high. The methods' agreement is therefore also counted without it."}], "members": [{"member": "at the two atoms of the upper terrace's last dimer (Ge–Br and Ge–H)", "note": "Its own record lists a doubt.", "r²SCAN+rVV10": 2.35, "CCSD(T) on a cluster": 2.29, "HSE06-D3(BJ)": 2.36, "rev-vdW-DF2": 2.02, "RPBE": 1.73, "ωB97M-V on a cluster": 2.43}, {"member": "at two neighbouring rebonded atoms at a step's foot (Ge–Br and Ge–H)", "note": "Its own record lists a doubt.", "r²SCAN+rVV10": 2.56, "HSE06-D3(BJ)": 2.62, "rev-vdW-DF2": 2.4, "RPBE": 2.06}], "agreement": {"margin": 0.03, "all methods but CCSD(T) on a cluster and RPBE and ωB97M-V on a cluster": {"on_each_member's_sign": {"agree": 2, "disagree": 0}, "on_each_pair's_order": {"agree": 1, "disagree": 0}}, "all methods": {"on_each_member's_sign": {"agree": 2, "disagree": 0}, "on_each_pair's_order": {"agree": 1, "disagree": 0}}, "HSE06-D3(BJ) against r²SCAN+rVV10": {"on_each_member's_sign": {"agree": 2, "disagree": 0}, "on_each_pair's_order": {"agree": 1, "disagree": 0}, "mean_difference": 0.035, "mean_absolute_difference_as_percent_of_the_mean_size": 1.4, "mean_absolute_difference_in_changes_between_members_as_percent_of_their_mean_size": 23.8}, "rev-vdW-DF2 against r²SCAN+rVV10": {"on_each_member's_sign": {"agree": 2, "disagree": 0}, "on_each_pair's_order": {"agree": 1, "disagree": 0}, "mean_difference": -0.245, "mean_absolute_difference_as_percent_of_the_mean_size": 10.0, "mean_absolute_difference_in_changes_between_members_as_percent_of_their_mean_size": 81.0}, "RPBE against r²SCAN+rVV10": {"on_each_member's_sign": {"agree": 2, "disagree": 0}, "on_each_pair's_order": {"agree": 1, "disagree": 0}, "mean_difference": -0.56, "mean_absolute_difference_as_percent_of_the_mean_size": 22.8, "mean_absolute_difference_in_changes_between_members_as_percent_of_their_mean_size": 57.1}}}]}